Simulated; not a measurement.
{"formula": "Sc2RhGa", "space_group": "Fm-3m", "property": "orbital make-up of the electronic states", "method": {"name": "r²SCAN, with Löwdin's projections of the states", "program": "our DFT code", "known_error": "In our tests on 61 crystals, our DFT code and VASP agreed within 0.05 eV on a centre and 1 point on a share nine times in ten, but another choice of orbitals often changes a share by 10 to 60% of itself, and typically moves a centre by 0.1 eV, or by 0.3 for an early metal's d and 0.7 for a metal's p."}, "notes": ["Our DFT code projects the states on free atoms' orbitals, made orthogonal by Löwdin's method, and our own script averages over energy, so counts and shares are approximate.", "A shell's centre is the mean energy of the middle 80% of its filled states, over all its element's atoms, and its marks are the means around their 10% and 90% points. Its count includes its share of the bonds, so a formally empty shell has one too.", "Energies are from the Fermi level, and states are counted down to −12 eV, or −17 for Sc 3d, Ga 4s and Ga 4p. A shell may have gaps between its marks, so its centre is a mean and needn't be a level. Weight in a distant band can pull a mark far out, and the centre too.", "Densities of states are of both spins, and are converged to about 5%, except beside narrow peaks and in dips. Those at the Fermi level are averaged over about 0.1 eV, so beside a steep edge they take in its tail.", "The rest of the states lies in shells that aren't named, such as most elements' outer s, or in no orbital, as between the atoms. Most metals' empty p shells aren't projected on, so their neighbours' counts and shares take in part of that weight.", "The d shell of Sc is wide enough to take in part of the neighbours' states, so its weight in the filled states and at the Fermi level can be too high."], "caution": "The crystal's structure or ground state is in some doubt; see the notes after the results.", "structure": {"cell": {"a": 6.562}, "sites": [["Sc", "8c", 0.25, 0.25, 0.25], ["Rh", "4a", 0, 0, 0], ["Ga", "4b", 0.5, 0.5, 0.5]], "relaxed_in": "r²SCAN", "starting_structure": "a calculated one from the Alexandria database"}, "values": {"filled_shells": {"Sc 3d": {"electrons_per_atom": 1.8, "centre_eV": -2.19, "lower_mark_eV": -4.8, "upper_mark_eV": -0.4}, "Rh 4d": {"electrons_per_atom": 8.4, "centre_eV": -2.71, "lower_mark_eV": -3.6, "upper_mark_eV": -1.5}, "Ga 4s": {"electrons_per_atom": 1.3, "centre_eV": -6.82, "lower_mark_eV": -7.8, "upper_mark_eV": -2.5}, "Ga 4p": {"electrons_per_atom": 2.6, "centre_eV": -2.56, "lower_mark_eV": -4.3, "upper_mark_eV": -0.6}}, "states_at_the_fermi_level_per_eV_per_atom": 0.5, "mean_states_per_eV_per_atom_in_ranges_from_the_fermi_level": {"−1.5 to 0 eV": 0.56, "−0.3 to 0 eV": 0.5, "0 to 0.3 eV": 0.48, "0 to 1.5 eV": 0.98}, "shares_at_the_fermi_level_percent": {"Sc 3d": 46, "Rh 4d": 24, "Ga 4p": 17, "Ga 4s": 2, "the rest": 10}, "states_at_the_fermi_level_per_eV_per_atom_of_its_element": {"Sc 3d": 0.46, "Rh 4d": 0.47, "Ga 4s": 0.041, "Ga 4p": 0.35}}, "ground_state": {"method": "r²SCAN", "program": "our DFT code", "energy_above_hull_meV_per_atom": 61, "magnetic_order": "none"}, "notes_on_the_results": {"notes": ["Within 1.5 eV of the Fermi level the density of states, per eV and atom and averaged over about 0.1 eV, is highest (1.64) at +1.30 eV. Within 1.5 eV of the Fermi level it is lowest (0.43) at +0.30 eV.", "The remaining notes are on the crystal's structure and ground state.", "Another structure of this formula, one from Alexandria in space group P4/mmm, lies 37 meV per atom below the crystal."]}, "run_times": {"this_property": ["Our DFT code, r²SCAN single point with density of states (4 atoms, 9×9×9 k-mesh, 17×17×17 k-mesh for the density of states): 12 s on 4 vCPUs (Intel Xeon)."]}}